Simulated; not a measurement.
{"formula": "As2Se2S", "space_group": "R3m", "property": "electric field gradients and quadrupole couplings", "method": {"name": "r²SCAN+rVV10", "program": "dft", "known_error": "In our tests on 74 crystals, 83 quadrupole couplings of various elements lay typically 10% from the measured ones, and within 25% four times in five, though small ones can be far off."}, "notes": ["The gradients are for atoms at rest. Vzz is the tensor's principal value of largest size. A coupling is the size of eQVzz/h, for the isotope's tabulated quadrupole moment Q (Stone, IAEA, INDC(NDS)-0833, 2021). A site's number counts its element's sites in the structure's order."], "caution": "The crystal's structure or ground state is in some doubt; see the notes after the results.", "values": {"sites": {"As1": {"Vzz_1e21_V_per_m2": 0.58, "asymmetry": 0.0, "Vzz_axis": "along c", "isotope": "75As", "quadrupole_coupling_size_MHz": 4.34, "highest_NQR_line_MHz": 2.17}, "As2": {"Vzz_1e21_V_per_m2": -0.35, "asymmetry": 0.0, "Vzz_axis": "along c", "isotope": "75As", "quadrupole_coupling_size_MHz": 2.67, "highest_NQR_line_MHz": 1.33}, "Se1": {"Vzz_1e21_V_per_m2": -4.49, "asymmetry": 0.0}, "Se2": {"Vzz_1e21_V_per_m2": 11.1, "asymmetry": 0.0}, "S": {"Vzz_1e21_V_per_m2": -5.31, "asymmetry": 0.0, "isotope": "33S", "quadrupole_coupling_size_MHz": 8.92, "highest_NQR_line_MHz": 4.46}}}, "structure": {"cell": {"a": 3.719, "c": 27.732}, "sites": [["As", "3a", 0, 0, 0], ["As", "3a", 0, 0, 0.2053], ["Se", "3a", 0, 0, 0.3865], ["Se", "3a", 0, 0, 0.602], ["S", "3a", 0, 0, 0.8248]], "relaxed_in": "r²SCAN+rVV10", "starting_structure": "a calculated one from the Open Quantum Materials Database"}, "ground_state": {"method": "r²SCAN+rVV10", "program": "dft", "energy_above_hull_meV_per_atom": 79, "magnetic_order": "none"}, "notes_on_the_results": {"notes": ["By Löwdin's projections, As1's p orbital along the axis of Vzz holds 0.91 electrons, and the two across it 0.92 each on average; As2's p orbital along the axis of Vzz holds 0.88 electrons, and the two across it 0.88 each on average. These counts move charge from anions to cations, so they compare only between sites with like neighbours, and to about 0.03 electron. In our tests an imbalance of under 0.2 electron followed the gradient poorly.", "The remaining notes are on the crystal's structure and ground state.", "Another structure of this formula, one from our own calculations in space group P1, lies 77 meV per atom below the crystal.", "At its size, the gap in r²SCAN+rVV10 is typically 20 to 40% too narrow, by our tests, and can be under half the real one."]}, "run_times": {"this_property": ["r²SCAN+rVV10 single point with electric field gradients (5 atoms, 432 k-points): 14 s on 4 vCPUs (AMD EPYC).", "r²SCAN+rVV10 single point (5 atoms, 432 k-points): 16 s on 4 vCPUs (AMD EPYC).", "Together these used 2.0 vCPU-minutes."]}}